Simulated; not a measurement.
{"formula": "Cu6Zn8Al", "space_group": "R-3", "property": "electric field gradients and quadrupole couplings", "method": {"name": "r²SCAN", "program": "dft", "known_error": "In our tests on 74 crystals, 83 quadrupole couplings of various elements lay typically 10% from the measured ones, and within 25% four times in five, though small ones can be far off."}, "notes": ["The gradients are for atoms at rest. Vzz is the tensor's principal value of largest size. A coupling is the size of eQVzz/h, for the isotope's tabulated quadrupole moment Q (Stone, IAEA, INDC(NDS)-0833, 2021). A site's number counts its element's sites in the structure's order."], "caution": "Some of these results are doubtful; see the notes after them.", "structure": {"cell": {"a": 7.037, "c": 14.854}, "sites": [["Cu", "18f", 0, 0.3319, 0.3789], ["Zn", "6c", 0, 0, 0.3306], ["Zn", "18f", 0.0006, 0.6656, 0.7886], ["Al", "3a", 0, 0, 0]], "relaxed_in": "r²SCAN", "starting_structure": "a calculated one from the Alexandria database"}, "values": {"sites": {"Cu": {"Vzz_1e21_V_per_m2": -1.64, "asymmetry": 0.42, "Vzz_axis": "towards a neighbouring Zn", "isotope": "63Cu", "quadrupole_coupling_size_MHz": 8.73, "highest_NQR_line_MHz": 4.49}, "Zn1": {"Vzz_1e21_V_per_m2": 7.94, "asymmetry": 0.0, "isotope": "67Zn", "quadrupole_coupling_size_MHz": 23.4, "highest_NQR_line_MHz": 7.02}, "Zn2": {"Vzz_1e21_V_per_m2": -4.85, "asymmetry": 0.09, "isotope": "67Zn", "quadrupole_coupling_size_MHz": 14.3, "highest_NQR_line_MHz": 4.28}, "Al": {"Vzz_1e21_V_per_m2": 4.31, "asymmetry": 0.0, "isotope": "27Al", "quadrupole_coupling_size_MHz": 15.3, "highest_NQR_line_MHz": 4.58}}}, "ground_state": {"method": "r²SCAN", "program": "dft", "energy_above_hull_meV_per_atom": 75, "magnetic_order": "none"}, "notes_on_the_results": {"notes": ["By Löwdin's projections, Cu's d orbitals hold 9.80 electrons, and dxy + dx²−y² − (dxz + dyz)/2 − dz² is 0.00, with z along the axis of Vzz. These counts move charge from anions to cations, so they compare only between sites with like neighbours, and to about 0.03 electron. A positive imbalance makes Vzz more positive, but uneven p orbitals, which aren't counted, often outweigh it.", "At Zn1, Zn2 and Al, a coarser mesh of k-points may change the gradient by up to a quarter, or by 0.04 × 10²¹ V/m² where it is small."]}, "run_times": {"this_property": ["r²SCAN single point with electric field gradients, 2 runs (15 atoms): 11 s (484 k-points) and 19 s (10×10×10 k-mesh) on 16 vCPUs (AMD EPYC).", "r²SCAN single point (15 atoms, 484 k-points): 21 s on 16 vCPUs (AMD EPYC).", "Together these used 14 vCPU-minutes."]}}